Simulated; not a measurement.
{"formula": "CeO2", "space_group": "Fm-3m", "property": "point defect", "of": {"defect": "interstitial Mo"}, "method": {"name": "HSE06 supercell at one k-point, with the atoms relaxed from where r²SCAN left them after a search in PBEsol, and corrected for its size, with r²SCAN's changes of energy in a larger supercell of 117 atoms", "program": "VASP 6.6.1, with our DFT code for the band gap and the permittivities, and pydefect 0.10.1 for the correction", "known_error": "Twelve levels of V to Ni in five semiconductors, none an oxide or halide, lay 0.2 eV too near the valence band on average and up to 0.75; those tests had no larger supercell, no relaxation in the hybrid and no 4d or 5d guest. This method failed a later check on impurities of many sorts, though it would have passed without the cases in Ge. It missed 11 of 52 measured levels, and we allowed at most a fifth. With each missed one put at a band edge, it was off by 17% of the gap on average, and a guess of mid-gap by 24%. That leaves out 54 more, which it hadn't settled or hadn't been run for. Of the 33 in hosts other than Ge it missed 2, and was off by 9%, against that guess's 24%."}, "notes": ["Charges from +6 to +2 were calculated, in a supercell of 60 atoms whose images lie 10.2 Å apart. There, at one mean-value k-point, away from Γ, VASP relaxed eleven defect structures with PBEsol, and then, with r²SCAN, the best at each charge that the defect held. A relaxation stops, often at its first step in the second functional, once it is predicted to gain under 4 meV more in the first or 8 meV in the second, and that gain is counted. One that runs out of steps may have up to 50 meV left. The size correction (after Kumagai and Oba) uses a static permittivity of 29.", "Each charge's spin was chosen at a k-point that splits degenerate levels, and in PBEsol unless another came close there, so a higher one may be the true one. Only its likeliest places were calculated, so a lower one may have been missed. Only the nearest neighbours are listed, so longer bonds may be left out.", "The remaining notes are on the crystal's structure and ground state.", "The gap in r²SCAN is typically 20 to 30% too narrow, by our tests."], "caution": "Some of these results are doubtful; see the notes after them.", "structure": {"cell": {"a": 5.438}, "sites": [["Ce", "4a", 0, 0, 0], ["O", "8c", 0.25, 0.25, 0.25]], "relaxed_in": "r²SCAN", "starting_structure": "a measured one from the Crystallography Open Database"}, "values": {"host_band_gap_eV": 3.51, "stable_charges": null, "transition_levels": [{"charges": "+6/+4", "above_valence_band_eV": 1.37, "below_conduction_band_eV": 2.14}, {"charges": "+4/+3", "above_valence_band_eV": 1.85, "below_conduction_band_eV": 1.66}, {"charges": "+3/+2", "above_valence_band_eV": 1.96, "below_conduction_band_eV": 1.55}, {"charges": "+2/+1", "above_valence_band_eV": null, "below_conduction_band_eV": null}, {"charges": "+1/0", "above_valence_band_eV": null, "below_conduction_band_eV": null}], "capture_of_a_carrier": {"charge_before": 3, "captures": "hole", "zero_phonon_line_eV": 1.85, "relaxation_energy_eV": 0.59, "mean_phonon_energy_meV": 56, "huang_rhys_factor": 10.6, "classical_barrier_to_nonradiative_capture_eV": 0.67, "emission_peak_if_radiative_eV": 1.26, "emission_width_at_300_K_eV": 0.48}}, "ground_state": {"method": "r²SCAN", "program": "our DFT code", "energy_above_hull_meV_per_atom": 0, "magnetic_order": "none"}, "notes_on_the_results": {"notes": ["VASP then relaxed the perfect cell and five of the defect's structures in HSE06, on the same lattice. The perfect cell's atoms hardly moved. The valence-band top is the perfect cell's highest level, moved by r²SCAN's step from its k-point to the true top, and the gap of 3.5 eV is HSE06's by our DFT code.", "With r²SCAN, VASP also relaxed the states that are stable or nearly so in a larger supercell, of 117 atoms whose images lie 12.8 Å apart, and corrected them likewise. That changed their energies by −0.09 eV at +6, −0.02 eV at +5, +0.01 eV at +4, +0.01 eV at +3 and −0.02 eV at +2. HSE06 wasn't run in that cell, and its energies at those charges are given the same changes.", "As the Fermi level rises through the gap, the defect's charge seems to go from +6 to +4, then +3, then +2, then +1, then 0. (+6/+4) lies 1.37 eV above the valence-band top and 2.14 eV below the conduction-band bottom. It takes more than one electron at once, but there the charge +5 lies 0.05 eV higher, so near that a negative U isn't shown. (+4/+3) lies 1.85 eV above the valence-band top and 1.66 eV below the conduction-band bottom. (+3/+2) lies 1.96 eV above the valence-band top and 1.55 eV below the conduction-band bottom. (+2/+1) isn't settled: at a charge of +1, its electron might trap itself in so polar a crystal, and no distortion that would trap it was calculated. (+1/0) isn't settled: at a charge of +1, its electron might trap itself in so polar a crystal, and no distortion that would trap it was calculated. It isn't known whether the defect can turn negative.", "Counting from the valence-band top, the study from r²SCAN's energies, in the same gap, has (+6/+4) at 1.14 eV; (+4/+3) at 1.73 eV; (+3/+2) at 1.75 eV; (+2/+1) not settled; (+1/0) not settled. Not all of that study's levels are settled.", "At a charge of +4, with two unpaired electrons and 80% of the atoms' spin on one Mo, it has 8 O at 2.12 to 2.18 Å. At a charge of +3, with one unpaired electron and 81% of the atoms' spin on one Mo, it has 8 O at 2.18 Å. At a charge of +2, it has 8 O at 2.21 Å. At a charge of +6, it has 4 O at 1.80 Å.", "The defect's own relaxation in HSE06 gained 0.14 eV at +6, 0.06 eV at +5, 0.02 eV at +4, 0.02 eV at +3 and 0.02 eV at +2.", "At a charge of +3 the defect can capture a hole from the valence-band top, which frees 1.85 eV. The atoms then move, by 1.5 amu^½ Å in mass-weighted distance, and give 0.59 eV to phonons, so the emission peaks at 1.26 eV. Of that relaxation, 0.29 eV is the correction for the cell's size, mostly for the ions' polarisation beyond it. The motion and its forces are only those within the cell. By the forces that set off that motion, the phonons' mean energy is 56 meV, and so the Huang–Rhys factor is 11. That makes the band 0.43 eV wide at half its height in the cold, and 0.48 eV at 300 K. The two states' parabolas cross 0.67 eV up, which is the classical barrier to capture without light. Any error in HSE06's gap passes into these energies. Stiff modes rule the phonons' mean energy, so the Huang–Rhys factor is a lower bound. This isn't the light of a transition within Mo's own d or f shells, which wasn't calculated. In our one test, HSE06 put the emission of C in GaN 0.6 eV too low.", "Where Mo has a partly filled d or f shell, its levels are less sure, since its starting structures and spins come from semilocal functionals, and a hybrid too can misplace such a shell. Much of the conduction-band bottom lies on Ce, whose 4f levels r²SCAN misplaces, so the defect's levels are less sure than usual. At a charge of +6 the correction for the cell's size is 3.8 eV. It takes the charge as a point, and hasn't been tested here at so high a charge, so what rests on that state is less sure than usual.", "The charge +3 is stable by only 0.05 eV, which is within this method's error, so it may not be stable at all. HSE06 often makes so wide a gap too narrow, by a few tenths of an eV or, in the widest, by over 2 eV, so levels may lie further from one edge or both than is given, and one just inside the true gap may be missed.", "This defect has no settled list of stable charges in HSE06 or DD-RSH-CAM, so the functionals aren't compared on those, or on whether it has donor or acceptor levels. Of the levels that can be compared, (+6/+4) differs most: r²SCAN, HSE06 and DD-RSH-CAM put it 32%, 39% and 33% of the way up their gaps, and differ by 7% of the gap. Levels that aren't settled in r²SCAN, HSE06 or DD-RSH-CAM are left out of this comparison, and the functionals may differ more on those. These results aren't independent: each hybrid starts from r²SCAN's structures and spins and tries no other charge, and r²SCAN takes HSE06's band edges.", "Across a series of dopants between the atoms in this crystal, r²SCAN, HSE06 and DD-RSH-CAM mostly agree on the trend of the levels that all three give as values. Among 6 dopants, 20 pairs of those levels have the same charges and lie at least 5% of the gap apart in some functional, and all three put 16 of these pairs in the same order. That leaves out any level that one of them doesn't settle, on which they may agree less."]}, "run_times": {"this_property": ["Our DFT code, r²SCAN single point (3 atoms, 6×6×6 k-mesh): 2 s on 4 vCPUs (AMD EPYC).", "Our DFT code, HSE06 single point with band energies (3 atoms, 6×6×6 k-mesh, bands at 4 k-points): 15 s on 16 vCPUs (AMD EPYC).", "Our DFT code, r²SCAN single point with band energies (3 atoms, 432 k-points, bands at 4 k-points): 3 s on 4 vCPUs (AMD EPYC).", "Our DFT code, r²SCAN DFPT Γ-point phonons, permittivity and Born charges with their ground state (3 atoms, 7×7×7 k-mesh, 8×8×8 k-mesh for the field's response in a reduced basis, 12×12×12 k-mesh for the sum of the electric susceptibility): 41 s on 4 vCPUs (AMD EPYC).", "pydefect, finite-size charge corrections, 28 runs: 1 to 4 s each on 4 vCPUs, summing to 65 s.", "Its runs, timed or not, include those on the perfect crystal, and the semilocal search for the defect's structures."]}}